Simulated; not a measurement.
{"formula": "Sc4C2F", "space_group": "R-3m", "property": "relaxed structure and formation energy", "method": {"name": "r²SCAN", "program": "dft", "known_error": "On alloys and other crystals with few anions or none in our tests, it missed measured formation enthalpies by 0.05 eV per atom and volumes by 1.5% on average. Its competing phases and elements may have used any of our builds. Put on one zero, their energies agreed within 0.13 meV per atom in nine of ten, but about one magnetic run in fifty ended in another state."}, "notes": ["A learned potential took the relaxation's first steps, and DFT finished it. No distortion of lower symmetry was looked for, except any that an order of spins or orbitals brings, so the crystal may be unstable against one.", "The hull is built from a list of measured and predicted phases of these elements, in the same method. Most of those were relaxed by a learned potential and then loosely by DFT, which in a few left the potential's cell as it was.", "In our tests the cohesive energies of 22 transition metals missed by 0.4 eV per atom on average, and a compound carries its elements' errors in proportion.", "The states at the Fermi level are averaged over about 0.1 eV.", "A label such as Sc1 counts that element's sites, in the structure's order.", "The formation energy is relative to hcp Sc (ferromagnetic in r²SCAN, unlike the real metal; the moments lower that metal by about 40 meV per Sc atom), graphite and F₂ molecules.", "Our list of phases has no other structure of this formula, so none was compared."], "caution": "Some of these results are doubtful; see the notes after them.", "values": {"formation_energy_eV_per_atom": -1.305, "energy_above_hull_meV_per_atom": 30, "cohesive_energy_eV_per_atom": 5.91, "band_gap_eV": 0.0, "states_at_fermi_level_per_eV_per_atom": 0.49, "unenhanced_sommerfeld_coefficient_mJ_per_K2_per_mol_of_atoms": 1.16, "density_g_per_cm3": 3.51, "volume_Å3_per_atom": 15.04, "magnetic_order": "antiferromagnetic", "kind_of_order_is_decided_in_this_method": true, "net_moment_μB_per_formula_unit": 0.0, "dimensions_of_bonding": 3, "is_polar": false, "nearest_neighbours_Å": {"Sc–C": 2.21, "Sc–F": 2.49}, "neighbours": {"Sc1": "3 C at 2.33 Å and 12 Sc (3 at 3.09, 6 at 3.32 and 3 at 3.56 Å)", "Sc2": "3 C at 2.21 Å and 3 F at 2.49 Å [ScC₃F₃ octahedron, uneven bonds, angles 84 to 98°]", "C": "6 Sc (3 at 2.21 and 3 at 2.33 Å)", "F": "6 Sc at 2.49 Å"}, "lowest_mixture_of_other_formulas": [{"formula": "Sc2C", "space_group": "R-3m", "share_of_atoms": 0.643, "formation_energy_eV_per_atom": -0.579, "structure_is_by_analogy": true}, {"formula": "Sc2CF2", "space_group": "P-3m1", "share_of_atoms": 0.357, "formation_energy_eV_per_atom": -2.698, "structure_is_from": "OQMD"}], "energy_above_that_mixture_meV_per_atom": 30}, "structure": {"cell": {"a": 3.322, "c": 33.041}, "sites": [["Sc", "6c", 0, 0, 0.1213], ["Sc", "6c", 0, 0, 0.2852], ["C", "6c", 0, 0, 0.4146], ["F", "3a", 0, 0, 0]], "relaxed_in": "r²SCAN", "before_relaxation": {"source": "a calculated one from the Alexandria database", "space_group": "R-3m", "cell": {"a": 3.322, "c": 33.588}, "sites": [["Sc", "6c", 0, 0, 0.1207], ["Sc", "6c", 0, 0, 0.2847], ["C", "6c", 0, 0, 0.4153], ["F", "3a", 0, 0, 0]]}}, "notes_on_the_results": {"notes": ["Through its 3 C, Sc1 shares edges with 3 Sc, and corners with 9 Sc (Sc–C–Sc 91 to 175°). Through its 3 C and 3 F, Sc2 shares edges with 12 Sc, and corners with 6 Sc (Sc–C/F–Sc 175 to 180°).", "Only some starts reach its moments, and DFT often gives such a metal moments that the real one lacks, so this one's may not be real."]}, "run_times": {"relaxation_and_ground_state": ["The learned potential PET-MAD, first guess at the structure, which DFT may not use (7 atoms): 15 s on 4 vCPUs (Intel Xeon).", "r²SCAN single point, 10 runs: from 6 s (7 atoms, 100 k-points, spin-polarised) to 22 s (7 atoms, 1,024 k-points, spin-polarised) on 4 vCPUs (AMD EPYC), summing to 1.9 min.", "r²SCAN single point, 5 runs (14 atoms, spin-polarised): from 13 s (512 k-points) to 23 s (196 k-points, light settings) on 16 vCPUs, summing to 99 s.", "r²SCAN relaxation, 2 runs (spin-polarised, 5 steps): 11 s (7 atoms, 432 k-points) and 13 s (14 atoms, 256 k-points) on 16 vCPUs (AMD EPYC).", "r²SCAN relaxation (7 atoms, 432 k-points, 6 steps): 14 s on 4 vCPUs (AMD EPYC).", "r²SCAN single point with band energies (14 atoms, 512 k-points, bands at 113 k-points, spin-polarised): 26 s on 16 vCPUs (AMD EPYC).", "Together these used 49 vCPU-minutes."]}}